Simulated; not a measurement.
{"series": "Ions by the loss of CH3 from ethers, in the gas", "what_changes": "the molecule", "about": "These values are gathered from the members' own records, and the series may have further members that aren't given here. A pair of members is compared in the methods that have both. The methods disagree on it if two put it in opposite orders, each by more than any stated margin, and it's otherwise too close to tell if one is within that margin. Signs are counted likewise. A percentage is null where the mean size is within the margin. Agreement between methods doesn't show that they're right.", "quantities": [{"quantity": "the threshold at 0 K of dissociative attachment, with the electron on what is lost, in eV", "methods_and_checks": ["A threshold is the least energy that an electron has to bring for the parts at rest, with no barrier or resonance calculated, and a negative one means that the step gives out energy. Single points in PySCF, in a triple-zeta basis with diffuse functions (quadruple zeta for CCSD(T)), on ωB97X-D3(BJ) structures, with a shared spin–orbit shift and, unless the value is vertical, zero-point energy. A member may never have been made. Each ion has the lowest form that any start reached. Other isomers weren't searched for, and may lie lower. Thresholds of attachment aren't checked against measurements."], "members": [{"member": "e⁻ + Me2O → OCH3 + CH3⁻", "ωB97M-V": 3.43, "PBE0-D3(BJ)": 3.43, "r²SCAN-D4": 3.27, "B2GP-PLYP-D3(BJ)": 3.49, "CCSD(T)": 3.47}, {"member": "e⁻ + Et2O → CH3CH2OCH2 + CH3⁻", "ωB97M-V": 3.62, "PBE0-D3(BJ)": 3.64, "r²SCAN-D4": 3.46, "B2GP-PLYP-D3(BJ)": 3.61, "CCSD(T)": 3.62}, {"member": "e⁻ + MeOCH2CH2OMe → CH3OCH2CH2O + CH3⁻", "ωB97M-V": 3.4, "PBE0-D3(BJ)": 3.4, "r²SCAN-D4": 3.24, "B2GP-PLYP-D3(BJ)": 3.47, "CCSD(T)": 3.46}], "agreement": {"margin": 0.05, "all methods": {"on_each_member's_sign": {"agree": 3, "disagree": 0}, "on_each_pair's_order": {"agree": 2, "disagree": 0, "too_close_to_tell": 1}}, "PBE0-D3(BJ) against ωB97M-V": {"on_each_member's_sign": {"agree": 3, "disagree": 0}, "on_each_pair's_order": {"agree": 2, "disagree": 0, "too_close_to_tell": 1}, "mean_difference": 0.00667, "mean_absolute_difference_as_percent_of_the_mean_size": 0.2, "mean_absolute_difference_in_changes_between_members_as_percent_of_their_mean_size": 9.1}, "r²SCAN-D4 against ωB97M-V": {"on_each_member's_sign": {"agree": 3, "disagree": 0}, "on_each_pair's_order": {"agree": 2, "disagree": 0, "too_close_to_tell": 1}, "mean_difference": -0.16, "mean_absolute_difference_as_percent_of_the_mean_size": 4.6, "mean_absolute_difference_in_changes_between_members_as_percent_of_their_mean_size": 0.0}, "B2GP-PLYP-D3(BJ) against ωB97M-V": {"on_each_member's_sign": {"agree": 3, "disagree": 0}, "on_each_pair's_order": {"agree": 2, "disagree": 0, "too_close_to_tell": 1}, "mean_difference": 0.04, "mean_absolute_difference_as_percent_of_the_mean_size": 1.3, "mean_absolute_difference_in_changes_between_members_as_percent_of_their_mean_size": 36.4}, "CCSD(T) against ωB97M-V": {"on_each_member's_sign": {"agree": 3, "disagree": 0}, "on_each_pair's_order": {"agree": 2, "disagree": 0, "too_close_to_tell": 1}, "mean_difference": 0.0333, "mean_absolute_difference_as_percent_of_the_mean_size": 1.0, "mean_absolute_difference_in_changes_between_members_as_percent_of_their_mean_size": 27.3}}}, {"quantity": "the threshold at 0 K of dissociative ionisation, in eV", "methods_and_checks": ["A threshold is the least energy that an electron has to bring for the parts at rest, with no barrier or resonance calculated, and a negative one means that the step gives out energy. Single points in PySCF, in a triple-zeta basis with diffuse functions (quadruple zeta for CCSD(T)), on ωB97X-D3(BJ) structures, with a shared spin–orbit shift and, unless the value is vertical, zero-point energy. A member may never have been made. Each ion has the lowest form that any start reached. Other isomers weren't searched for, and may lie lower. The check that follows covers only the members that are marked as within it. On 16 measured thresholds of dissociative ionisation (of halomethanes, three hydrides and three carbonyls), ωB97M-V is off by a mean of 0.25 eV (2.1%), which passes the limit of 3% that was set beforehand, as do its trends."], "members": [{"member": "e⁻ + Me2O → OCH3⁺ (rearranged) + CH3 + 2 e⁻", "note": "OCH3⁺ has 1 stretched or broken C–H bond (1.89 Å) and 1 new O–H contact at a bonding distance (0.98 Å). So this value isn't comparable with an intact ion's.", "ωB97M-V": 10.66, "PBE0-D3(BJ)": 10.72, "r²SCAN-D4": 10.58, "B2GP-PLYP-D3(BJ)": 10.62, "CCSD(T)": 10.67}, {"member": "e⁻ + Et2O → CH3CH2OCH2⁺ + CH3 + 2 e⁻", "note": "It's within the check.", "ωB97M-V": 10.41, "PBE0-D3(BJ)": 10.46, "r²SCAN-D4": 10.28, "B2GP-PLYP-D3(BJ)": 10.31, "CCSD(T)": 10.43}, {"member": "e⁻ + MeOCH2CH2OMe → CH3OCH2CH2O⁺ (as loosely held pieces) + CH3 + 2 e⁻", "note": "CH3OCH2CH2O⁺ has 1 stretched or broken C–C bond (3.68 Å), 2 stretched or broken C–H bonds (1.85, 3.55 Å), 1 new O–H contact at a bonding distance (1.00 Å) and 1 new C–H contact at a bonding distance (1.09 Å). Without the long bonds, its pieces are C2H7O (Hirshfeld charge +0.83) and CO (Hirshfeld charge +0.17). So this value isn't comparable with an intact ion's.", "ωB97M-V": 9.15, "PBE0-D3(BJ)": 9.43, "r²SCAN-D4": 9.23, "B2GP-PLYP-D3(BJ)": 9.03, "CCSD(T)": 9.08}], "agreement": {"margin": 0.05, "all methods": {"on_each_member's_sign": {"agree": 3, "disagree": 0}, "on_each_pair's_order": {"agree": 3, "disagree": 0}}, "PBE0-D3(BJ) against ωB97M-V": {"on_each_member's_sign": {"agree": 3, "disagree": 0}, "on_each_pair's_order": {"agree": 3, "disagree": 0}, "mean_difference": 0.13, "mean_absolute_difference_as_percent_of_the_mean_size": 1.3, "mean_absolute_difference_in_changes_between_members_as_percent_of_their_mean_size": 15.2}, "r²SCAN-D4 against ωB97M-V": {"on_each_member's_sign": {"agree": 3, "disagree": 0}, "on_each_pair's_order": {"agree": 3, "disagree": 0}, "mean_difference": -0.0433, "mean_absolute_difference_as_percent_of_the_mean_size": 1.0, "mean_absolute_difference_in_changes_between_members_as_percent_of_their_mean_size": 13.9}, "B2GP-PLYP-D3(BJ) against ωB97M-V": {"on_each_member's_sign": {"agree": 3, "disagree": 0}, "on_each_pair's_order": {"agree": 3, "disagree": 0}, "mean_difference": -0.0867, "mean_absolute_difference_as_percent_of_the_mean_size": 0.9, "mean_absolute_difference_in_changes_between_members_as_percent_of_their_mean_size": 5.3}, "CCSD(T) against ωB97M-V": {"on_each_member's_sign": {"agree": 3, "disagree": 0}, "on_each_pair's_order": {"agree": 3, "disagree": 0}, "mean_difference": -0.0133, "mean_absolute_difference_as_percent_of_the_mean_size": 0.3, "mean_absolute_difference_in_changes_between_members_as_percent_of_their_mean_size": 6.0}}}, {"quantity": "the threshold at 0 K of dissociative attachment, with the electron on what remains, in eV", "methods_and_checks": ["A threshold is the least energy that an electron has to bring for the parts at rest, with no barrier or resonance calculated, and a negative one means that the step gives out energy. Single points in PySCF, in a triple-zeta basis with diffuse functions (quadruple zeta for CCSD(T)), on ωB97X-D3(BJ) structures, with a shared spin–orbit shift and, unless the value is vertical, zero-point energy. A member may never have been made. Each ion has the lowest form that any start reached. Other isomers weren't searched for, and may lie lower. Thresholds of attachment aren't checked against measurements."], "members": [{"member": "e⁻ + Me2O → OCH3⁻ + CH3", "ωB97M-V": 2.02, "PBE0-D3(BJ)": 1.98, "r²SCAN-D4": 1.75, "B2GP-PLYP-D3(BJ)": 1.94, "CCSD(T)": 1.98}, {"member": "e⁻ + Et2O → CH3CH2OCH2⁻ + CH3", "ωB97M-V": 3.77, "PBE0-D3(BJ)": 3.83, "r²SCAN-D4": 3.59, "B2GP-PLYP-D3(BJ)": 3.77, "CCSD(T)": 3.75}, {"member": "e⁻ + MeOCH2CH2OMe → CH3OCH2CH2O⁻ + CH3", "ωB97M-V": 1.63, "PBE0-D3(BJ)": 1.6, "r²SCAN-D4": 1.34, "B2GP-PLYP-D3(BJ)": 1.55, "CCSD(T)": 1.59}], "agreement": {"margin": 0.05, "all methods": {"on_each_member's_sign": {"agree": 3, "disagree": 0}, "on_each_pair's_order": {"agree": 3, "disagree": 0}}, "PBE0-D3(BJ) against ωB97M-V": {"on_each_member's_sign": {"agree": 3, "disagree": 0}, "on_each_pair's_order": {"agree": 3, "disagree": 0}, "mean_difference": -0.00333, "mean_absolute_difference_as_percent_of_the_mean_size": 1.8, "mean_absolute_difference_in_changes_between_members_as_percent_of_their_mean_size": 4.7}, "r²SCAN-D4 against ωB97M-V": {"on_each_member's_sign": {"agree": 3, "disagree": 0}, "on_each_pair's_order": {"agree": 3, "disagree": 0}, "mean_difference": -0.247, "mean_absolute_difference_as_percent_of_the_mean_size": 10.0, "mean_absolute_difference_in_changes_between_members_as_percent_of_their_mean_size": 5.1}, "B2GP-PLYP-D3(BJ) against ωB97M-V": {"on_each_member's_sign": {"agree": 3, "disagree": 0}, "on_each_pair's_order": {"agree": 3, "disagree": 0}, "mean_difference": -0.0533, "mean_absolute_difference_as_percent_of_the_mean_size": 2.2, "mean_absolute_difference_in_changes_between_members_as_percent_of_their_mean_size": 3.7}, "CCSD(T) against ωB97M-V": {"on_each_member's_sign": {"agree": 3, "disagree": 0}, "on_each_pair's_order": {"agree": 3, "disagree": 0}, "mean_difference": -0.0333, "mean_absolute_difference_as_percent_of_the_mean_size": 1.3, "mean_absolute_difference_in_changes_between_members_as_percent_of_their_mean_size": 0.9}}}]}